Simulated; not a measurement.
{"material": "amorphous SiO₂/largely crystalline HfO₂ with an oxide layer of Po, at 10.9×10¹⁴ cations/cm²", "family": "thinner and thicker dipole layers between amorphous silica and largely crystalline hafnia", "design": {"dopant": "Po", "codopant": null, "share": 50, "cations": 12}, "added_cations_1e14_per_cm2": {"Po": 10.88}, "method": "Learned potentials made this structure. NEP89 quenched the two films, and PET-MAD relaxed them, and then, with every mass set to 25 u, melted the middle of the stack at 5000 K, held it at 3200 K for 4.5 ps, cooled it to 1400 K in 9 ps and then to 100 K, and relaxed it. r²SCAN at 500 eV (PAW, Γ point, dipole correction) then relaxed it for up to 12 steps, towards 0.12 eV/Å. Atoms tagged 0 stayed where the potentials put them, and those tagged 2 moved as one body. The undoped stacks' and crystalline oxides' values were calculated beforehand in the DFT code, with the same PAW files. A threshold shift is the vacuum step of a blank, which is the same stack with a layer of HfO₂, less this stack's. The blank's layer has as many cations as this one. What HSE06 adds to the blank is taken from a blank with eight. No cell was tested for whether bonds still join the silica to the hafnia.", "check_against_measurements": "At this dose the method failed its check. With La, Al and Y, mean shifts from the blank were 0.37 V off, where predicting no shift gives 0.29, though the three came out in the measured order. From the stack with no layer, which wasn't the check's zero, they were 0.20 V off. The measured values were interpolated or scaled from other doses, and the other elements and quantities are unchecked at this one. No measured shift was compared for Po.", "limits": "There is no silicon channel, gate metal or fixed charge, and the layer was put at the interface by hand. The potentials have no explicit long-range electrostatics. PET-MAD's energies favour large dipoles more than r²SCAN's do, so it probably exaggerates differences between layers. The slab's free faces can set its gap. The melt's height is fixed by an assumed volume for each oxide, which the added thickness mostly repeats.", "note": "This is one small glass. Its step scatters from glass to glass by 0.6 to 1.2 V, depending on the layer, so only the mean of many is a prediction. A state's shares are as the DFT code divides it among the atoms, and another division would give other shares.", "zero_of_the_shifts": "The blank only adds HfO₂ to HfO₂, which should shift nothing, yet its vacuum step lies 0.41 ± 0.05 V from that of the stack with no layer, for an unknown cause. So the zero of these shifts is unsure by about that much, and those from the blank were mostly more negative than the measured ones.", "threshold_shift_of_all_cells_V": {"mean": -0.994, "standard_error": 0.062, "cells": 125, "mean_from_the_stack_with_no_layer": -0.578}, "r2SCAN": {"vacuum_step_hafnia_less_silica_eV": -0.786, "slab_gap_eV": 1.037, "highest_filled_state_shares": {"Si": 0.02, "O": 0.36, "Hf": 0.0, "Po": 0.61}, "lowest_empty_state_shares": {"Si": 0.04, "O": 0.44, "Hf": 0.0, "Po": 0.52}, "threshold_shift_V": -1.066, "largest_force_left_eV_per_angstrom": 0.439, "dopants": {"Po": {"effective_coordination_number": 3.99, "oxygen_bond_angstrom": 2.117, "share_of_its_oxygens_on_Si": 0.26, "share_of_its_oxygens_on_Hf": 0.47}}, "Si_O_Si_bridges": 40, "oxygens_on_one_Si": 16, "O_O_bonds": 1}, "structure_from_the_learned_potentials": {"cell_angstrom": [10.5, 10.5, 31.0], "elements": "Si O O O O O O Si O Si O O Si O Si Si O O O O O O O Si O Si Si Si O Si O O Si O Si O O O Si Si O O O O O O Si Si O O O O O O Si Si O O O O O Si Si O O O O Si O Si O Si Hf O O Hf O O Hf Hf Hf O O Hf O O Hf O O O O O O Hf Hf O O Hf O O O O O O O O Hf O O Hf O O Hf Hf O O Hf O O O O O O Hf O Hf O O O Hf O O O Hf Hf Hf Hf O O O O O Hf Hf O O O O Po Po Po O Po O O O Po Po O O Po O Po O O O O Po Po O O O O O O O Po Po O O", "tags": "111010101010111010011001010101100011111010010110000111001101001101000001211112221112221121212212111211121112221221221211222121111212212121212222111111111111111111111111111111111111", "positions_angstrom": [[7.589, 4.129, 11.855], [3.343, 1.92, 9.618], [5.158, 6.601, 10.563], [4.388, 4.452, 6.026], [2.898, 8.73, 12.387], [7.135, 4.186, 5.959], [1.895, 2.634, 11.796], [8.097, 5.47, 6.335], [7.026, 2.61, 12.061], [2.338, 1.19, 5.771], [6.279, 1.36, 9.797], [5.652, 2.505, 7.404], [4.508, 7.362, 9.304], [7.518, 6.759, 9.774], [7.344, 5.781, 18.503], [0.326, 8.301, 8.396], [8.081, 8.968, 11.335], [5.387, 7.601, 8.004], [7.51, 8.94, 6.937], [4.18, 6.36, 12.962], [6.553, 4.086, 15.521], [2.685, 3.723, 7.739], [7.8, 0.941, 7.528], [2.768, 7.108, 12.777], [9.202, 10.196, 5.382], [6.07, 1.48, 11.414], [0.176, 9.542, 5.713], [2.535, 5.529, 10.199], [9.549, 5.746, 5.634], [3.354, 2.768, 11.04], [9.068, 7.071, 12.861], [5.148, 8.707, 5.742], [6.307, 1.23, 8.176], [0.181, 9.492, 7.328], [5.554, 6.538, 12.139], [3.919, 4.062, 18.133], [9.515, 8.299, 9.301], [3.196, 6.423, 9.018], [7.358, 5.302, 9.053], [5.132, 10.328, 5.998], [9.584, 6.794, 11.493], [1.743, 5.409, 5.798], [5.978, 4.854, 8.24], [1.082, 4.875, 9.793], [0.517, 6.892, 7.606], [3.548, 4.324, 10.668], [6.157, 5.616, 15.804], [0.481, 6.482, 6.032], [0.49, 7.967, 5.246], [2.345, 2.781, 5.313], [3.814, 0.568, 5.453], [2.119, 6.451, 11.443], [4.214, 8.908, 9.812], [6.08, 5.809, 17.485], [2.765, 4.144, 6.168], [6.256, 7.944, 6.674], [7.765, 4.22, 10.209], [10.254, 2.386, 16.016], [8.501, 5.274, 7.91], [4.538, 1.999, 11.809], [6.557, 0.323, 5.336], [7.849, 10.387, 6.266], [7.09, 9.225, 12.616], [0.801, 2.275, 9.215], [1.267, 0.123, 5.141], [7.722, 1.912, 16.929], [5.297, 0.058, 7.624], [2.272, 2.344, 8.484], [1.971, 1.234, 7.354], [5.749, 4.013, 6.85], [7.004, 6.656, 6.055], [8.63, 7.712, 10.492], [9.944, 2.235, 25.424], [7.031, 9.069, 20.278], [7.067, 4.056, 22.158], [0.45, 5.729, 21.756], [4.553, 4.004, 21.806], [3.546, 3.984, 25.85], [2.103, 7.483, 24.328], [4.694, 5.732, 25.416], [3.086, 7.585, 20.393], [9.245, 4.851, 15.639], [0.56, 8.103, 17.94], [9.942, 5.735, 25.432], [5.944, 5.733, 23.832], [5.986, 0.482, 25.798], [0.463, 2.268, 21.728], [1.692, 1.959, 20.134], [8.794, 7.486, 25.859], [1.846, 9.242, 20.312], [8.797, 0.491, 25.858], [1.794, 6.984, 14.008], [8.795, 3.983, 25.854], [4.693, 9.23, 25.422], [0.47, 9.224, 21.744], [0.693, 9.228, 23.847], [0.893, 3.84, 18.44], [4.588, 9.542, 17.935], [9.828, 7.492, 22.039], [0.737, 3.986, 25.797], [7.087, 7.406, 22.198], [4.966, 1.402, 16.105], [8.112, 4.38, 18.444], [3.221, 9.231, 24.034], [4.575, 0.483, 21.906], [1.877, 5.93, 16.813], [3.06, 0.441, 20.433], [8.473, 2.236, 24.035], [0.737, 0.485, 25.797], [7.359, 7.485, 24.325], [3.641, 9.549, 16.052], [3.546, 7.483, 25.849], [9.944, 9.234, 25.434], [5.602, 5.777, 21.727], [8.472, 9.237, 24.048], [3.218, 5.733, 24.033], [3.796, 5.883, 17.4], [0.7, 2.234, 23.841], [4.202, 5.854, 20.074], [7.102, 0.52, 22.082], [0.692, 5.738, 23.845], [3.224, 2.232, 24.04], [5.987, 3.99, 25.797], [5.66, 2.261, 21.708], [3.546, 0.481, 25.853], [5.669, 9.234, 21.733], [6.045, 8.664, 16.776], [4.392, 9.226, 20.064], [4.526, 7.528, 21.926], [7.36, 0.486, 24.33], [1.867, 7.385, 22.142], [8.471, 5.736, 24.044], [5.986, 7.479, 25.793], [8.394, 7.537, 20.575], [7.357, 3.986, 24.325], [8.378, 3.925, 20.519], [4.692, 2.233, 25.429], [3.574, 7.708, 18.224], [5.946, 2.239, 23.846], [3.121, 0.316, 18.398], [0.736, 7.485, 25.806], [5.947, 9.229, 23.84], [2.108, 3.983, 24.324], [2.109, 0.482, 24.326], [1.152, 10.464, 16.008], [7.215, 6.696, 15.187], [6.1, 7.96, 12.613], [9.785, 0.486, 21.855], [3.139, 3.912, 20.073], [10.288, 5.892, 14.133], [2.624, 9.744, 10.656], [1.799, 0.488, 22.221], [8.423, 2.967, 15.318], [9.053, 4.153, 12.533], [1.557, 8.571, 9.427], [9.588, 9.145, 20.154], [1.507, 8.404, 16.209], [5.86, 2.262, 17.796], [2.389, 2.36, 16.591], [9.484, 5.737, 20.262], [0.144, 3.382, 10.804], [4.326, 2.174, 20.064], [3.094, 0.897, 15.375], [6.264, 0.076, 12.161], [9.793, 3.977, 22.01], [9.57, 2.33, 20.107], [4.586, 5.895, 15.587], [0.241, 5.875, 18.126], [0.764, 1.917, 17.742], [8.209, 7.138, 18.328], [10.074, 7.433, 15.434], [1.759, 4.021, 22.15], [1.496, 6.136, 19.847], [6.031, 0.403, 18.504], [6.931, 2.451, 20.146], [6.886, 5.86, 20.097], [8.33, 0.43, 20.31], [7.843, 8.471, 16.017], [6.545, 5.267, 12.352], [7.694, 9.44, 14.089]]}, "structure_after_r2SCAN": {"cell_angstrom": [10.5, 10.5, 31.0], "elements": "Si O O O O O O Si O Si O O Si O Si Si O O O O O O O Si O Si Si Si O Si O O Si O Si O O O Si Si O O O O O O Si Si O O O O O O Si Si O O O O O Si Si O O O O Si O Si O Si Hf O O Hf O O Hf Hf Hf O O Hf O O Hf O O O O O O Hf Hf O O Hf O O O O O O O O Hf O O Hf O O Hf Hf O O Hf O O O O O O Hf O Hf O O O Hf O O O Hf Hf Hf Hf O O O O O Hf Hf O O O O Po Po Po O Po O O O Po Po O O Po O Po O O O O Po Po O O O O O O O Po Po O O", "tags": "111010101010111010011001010101100011111010010110000111001101001101000001211112221112221121212212111211121112221221221211222121111212212121212222111111111111111111111111111111111111", "positions_angstrom": [[7.489, 4.162, 11.891], [3.481, 1.848, 9.477], [5.156, 6.426, 10.487], [4.388, 4.452, 6.026], [2.619, 8.851, 12.308], [7.135, 4.186, 5.959], [2.125, 1.798, 11.763], [8.097, 5.47, 6.335], [7.173, 2.564, 12.074], [2.338, 1.19, 5.771], [6.398, 1.326, 9.782], [5.652, 2.505, 7.404], [4.468, 7.266, 9.283], [7.473, 6.854, 9.657], [7.28, 5.529, 18.267], [0.326, 8.301, 8.396], [8.134, 8.996, 11.309], [5.387, 7.601, 8.004], [7.51, 8.94, 6.937], [4.084, 6.581, 12.878], [6.581, 3.869, 15.302], [2.685, 3.723, 7.739], [7.8, 0.941, 7.528], [2.628, 7.208, 12.622], [9.202, 10.196, 5.382], [6.169, 1.494, 11.389], [0.176, 9.542, 5.713], [2.332, 5.448, 10.105], [9.549, 5.746, 5.634], [3.316, 2.546, 10.998], [9.405, 7.165, 12.764], [5.148, 8.707, 5.742], [6.307, 1.23, 8.176], [0.181, 9.492, 7.328], [5.465, 6.504, 12.072], [3.857, 3.829, 17.906], [9.503, 8.329, 9.268], [3.163, 6.33, 8.978], [7.336, 5.342, 9.046], [5.132, 10.328, 5.998], [9.417, 6.672, 11.394], [1.743, 5.409, 5.798], [5.978, 4.854, 8.24], [0.844, 4.979, 9.647], [0.517, 6.892, 7.606], [3.211, 4.154, 10.673], [6.135, 5.384, 15.561], [0.481, 6.482, 6.032], [0.49, 7.967, 5.246], [2.345, 2.781, 5.313], [3.814, 0.568, 5.453], [2.055, 6.486, 11.314], [4.206, 8.771, 9.917], [6.022, 5.565, 17.245], [2.765, 4.144, 6.168], [6.256, 7.944, 6.674], [7.592, 4.347, 10.279], [10.199, 2.048, 15.852], [8.501, 5.274, 7.91], [4.71, 2.106, 11.7], [6.557, 0.323, 5.336], [7.849, 10.387, 6.266], [7.083, 9.198, 12.54], [0.95, 2.331, 9.368], [1.267, 0.123, 5.141], [7.648, 1.685, 16.666], [5.297, 0.058, 7.624], [2.272, 2.344, 8.484], [1.971, 1.234, 7.354], [5.749, 4.013, 6.85], [7.004, 6.656, 6.055], [8.594, 7.733, 10.424], [9.876, 1.984, 25.183], [6.972, 8.827, 20.026], [7.01, 3.818, 21.906], [0.39, 5.476, 21.513], [4.488, 3.739, 21.607], [3.478, 3.732, 25.609], [2.036, 7.231, 24.088], [4.627, 5.48, 25.175], [3.028, 7.317, 20.163], [9.333, 4.61, 15.578], [0.485, 7.766, 17.779], [9.874, 5.483, 25.191], [5.876, 5.482, 23.59], [5.918, 0.23, 25.557], [0.392, 1.998, 21.484], [1.65, 1.717, 19.915], [8.727, 7.234, 25.618], [1.786, 8.986, 20.077], [8.73, 0.24, 25.617], [1.697, 6.968, 13.887], [8.728, 3.731, 25.613], [4.625, 8.978, 25.181], [0.402, 8.978, 21.503], [0.626, 8.976, 23.606], [0.868, 3.577, 18.203], [4.51, 9.257, 17.685], [9.761, 7.234, 21.801], [0.669, 3.734, 25.556], [7.025, 7.156, 21.949], [4.894, 1.177, 15.754], [8.042, 4.124, 18.213], [3.154, 8.98, 23.794], [4.517, 0.207, 21.681], [1.79, 5.639, 16.558], [3.018, 0.185, 20.205], [8.405, 1.984, 23.794], [0.67, 0.233, 25.556], [7.291, 7.233, 24.084], [3.575, 9.296, 15.806], [3.478, 7.231, 25.608], [9.877, 8.982, 25.193], [5.531, 5.512, 21.501], [8.404, 8.985, 23.806], [3.15, 5.481, 23.792], [3.71, 5.594, 17.097], [0.633, 1.982, 23.6], [4.126, 5.578, 19.902], [7.04, 0.259, 21.855], [0.624, 5.486, 23.604], [3.157, 1.98, 23.799], [5.919, 3.738, 25.556], [5.593, 2.003, 21.473], [3.479, 0.229, 25.612], [5.616, 8.964, 21.494], [5.981, 8.376, 16.571], [4.333, 8.959, 19.819], [4.46, 7.28, 21.704], [7.292, 0.234, 24.089], [1.8, 7.128, 21.896], [8.403, 5.484, 23.803], [5.918, 7.228, 25.552], [8.339, 7.297, 20.333], [7.289, 3.734, 24.084], [8.316, 3.653, 20.273], [4.625, 1.981, 25.188], [3.506, 7.406, 17.975], [5.879, 1.988, 23.605], [3.064, 0.071, 18.154], [0.668, 7.233, 25.566], [5.879, 8.977, 23.599], [2.04, 3.731, 24.083], [2.042, 0.23, 24.085], [1.079, 10.184, 15.757], [7.207, 6.484, 15.0], [6.166, 7.889, 12.453], [9.711, 0.239, 21.639], [3.064, 3.656, 19.873], [10.305, 5.67, 13.944], [2.654, 9.858, 10.533], [1.739, 0.234, 21.974], [8.452, 2.794, 15.116], [8.856, 4.334, 12.735], [1.536, 8.63, 9.416], [9.521, 8.907, 19.928], [1.407, 8.128, 16.016], [5.777, 1.977, 17.45], [2.365, 2.089, 16.307], [9.432, 5.483, 20.011], [0.198, 3.472, 10.993], [4.258, 1.919, 19.863], [3.016, 0.607, 15.082], [6.28, 0.068, 12.144], [9.73, 3.719, 21.763], [9.508, 2.059, 19.862], [4.562, 5.607, 15.313], [0.169, 5.613, 17.895], [0.787, 1.673, 17.503], [8.17, 6.868, 18.079], [10.012, 7.23, 15.313], [1.713, 3.778, 21.872], [1.452, 5.837, 19.615], [5.958, 0.143, 18.189], [6.883, 2.162, 19.924], [6.81, 5.62, 19.849], [8.247, 0.186, 20.089], [7.799, 8.237, 15.853], [6.335, 5.182, 12.44], [7.65, 9.332, 14.047]]}, "run_times": ["melt and quench of 2 cells with the learned potential PET-MAD, 64 runs (180 atoms): 2,282 to 5,614 s each on 4 vCPUs (AMD EPYC, Intel Xeon).", "r²SCAN relaxation, 125 runs (180 atoms): 620 to 2,383 s each on 16 vCPUs (AMD EPYC, Intel Xeon).", "HSE06 single point, 4 runs (180 atoms): 995 to 1,113 s each on 16 vCPUs (AMD EPYC)."]}